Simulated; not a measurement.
{"formula": "La17Al4Si9N33", "space_group": "F-43m", "property": "spin–orbit splittings at the band edges", "method": {"name": "r²SCAN with spin–orbit coupling", "program": "dft", "known_error": "In our tests on 11 semiconductors with no atom heavier than tellurium, r²SCAN's split-off energies were typically 5% under the measured ones (in Carrier and Wei, arXiv:cond-mat/0403409), while its gaps are usually too narrow, and its spin splittings have had only one test against measurement (Sakano et al., arXiv:1205.3005)."}, "notes": ["The bands, and so the gap, were made self-consistent with spin–orbit coupling, with no atom moved.", "The remaining notes are on the crystal's structure and ground state.", "The gap in r²SCAN is typically 20 to 30% too narrow, by our tests."], "values": {"r²SCAN_gap_without_the_coupling_eV": 2.15, "r²SCAN_gap_with_the_coupling_eV": 2.15, "valence_top_at": "Γ", "conduction_bottom_at": "Γ", "valence_spin_splitting_meV": 0, "valence_spin_splitting_coefficient_α_eV_Å": "under 0.05", "conduction_spin_splitting_meV": 0}, "structure": {"cell": {"a": 15.404}, "sites": [["La", "4a", 0, 0, 0], ["La", "16e", 0.8373, 0.8373, 0.8373], ["La", "24f", 0.2423, 0, 0], ["La", "24g", 0.0421, 0.25, 0.25], ["Al", "16e", 0.4294, 0.4294, 0.4294], ["Si", "4c", 0.25, 0.25, 0.25], ["Si", "16e", 0.1172, 0.1172, 0.1172], ["Si", "16e", 0.6151, 0.6151, 0.6151], ["N", "4b", 0.5, 0.5, 0.5], ["N", "16e", 0.1849, 0.1849, 0.1849], ["N", "16e", 0.6797, 0.6797, 0.6797], ["N", "48h", 0.1387, 0.1387, 0.0092], ["N", "48h", 0.1382, 0.1382, 0.5051]], "relaxed_in": "r²SCAN", "starting_structure": "a calculated one from the Materials Project"}, "ground_state": {"method": "r²SCAN", "program": "dft", "energy_above_hull_meV_per_atom": 3, "magnetic_order": "none"}, "notes_on_the_results": {"notes": ["Without the coupling, neither edge is a threefold level that lies clear of the other bands, so no split-off energy is given.", "Spins at the valence edge: the band's two branches lie within 1 meV of each other. Near Γ they have no splitting that is linear in k, or one with a coefficient under 0.05 eV Å.", "Spins at the conduction edge: the band's two branches lie within 1 meV of each other. At Γ the level is fourfold, or nearly, so no one linear coefficient describes it."]}, "run_times": {"this_property": ["r²SCAN+SOC single point with band energies (63 atoms, 16 k-points, with a search for the band edges over many further k-points): 4.8 min on 16 vCPUs (AMD EPYC)."]}}